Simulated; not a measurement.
{"formula": "TiAgAuIn", "space_group": "I-4m2", "property": "Mössbauer parameters", "of": {"nucleus": "197Au"}, "method": {"name": "r²SCAN", "program": "dft", "known_error": "Those of linear gold(I) were 11 to 38% too small, and those of square-planar gold(III) up to 1.9 mm/s off, most of all where the measured one is near zero. These runs use the DFT code's usual PAW data, as the ground state did."}, "notes": ["The hyperfine field rests on the calculated magnetic order, leaves out its orbital and dipolar parts, which can be as large, and isn't given as a value. It has hardly been tested at this nucleus, and may be several times off.", "Spin–orbit coupling is left out, which can move the gradients at and beside Au and In. In our tests it moved some heavy elements' by next to nothing, and Bi's in Bi₂Se₃ by over half.", "The gradients are those of the magnetic state, whose order, uneven filling of the orbitals or slight distortion can give a site a gradient or an asymmetry that the structure's symmetry forbids.", "The line was fitted to shifts from −1.47 to +2.45 mm/s, so one outside that range may be further off."], "caution": "The crystal's structure or ground state is in some doubt; see the notes after the results.", "values": {"sites": {"Au": {"isomer_shift_mm_per_s": null, "quadrupole_splitting_mm_per_s": -0.16, "Vzz_1e21_V_per_m2": -1.5, "asymmetry": 0, "Vzz_axis": "along c", "contact_hyperfine_field_T": null}}}, "structure": {"cell": {"a": 4.569, "c": 6.923}, "sites": [["Ti", "2a", 0, 0, 0], ["Ag", "2c", 0, 0.5, 0.25], ["Au", "2d", 0, 0.5, 0.75], ["In", "2b", 0, 0, 0.5]], "relaxed_in": "r²SCAN", "starting_structure": "a calculated one from the Open Quantum Materials Database"}, "ground_state": {"method": "r²SCAN", "program": "dft", "energy_above_hull_meV_per_atom": 93, "magnetic_order": "antiferromagnetic"}, "notes_on_the_results": {"notes": ["The parameters are for atoms at rest. Velocities are for the γ ray of 77.3 keV. The splitting has the sign of eQVzz, for the ground level's tabulated quadrupole moment Q of +547 mb (Stone, IAEA, INDC(NDS)-0833, 2021).", "At Au the isomer shift comes out as +3.50 mm/s.", "At Au the calculation gives a contact hyperfine field of zero.", "By Löwdin's projections in the DFT code, Au's d orbitals hold 9.62 electrons, and dxy + dx²−y² − (dxz + dyz)/2 − dz² is +0.01, with z along the axis of Vzz. These counts move charge from anions to cations, so they compare only between sites with like neighbours, and to about 0.03 electron. A positive imbalance makes Vzz more positive, but uneven p orbitals, which aren't counted, often outweigh it.", "The isomer shift is against a source in Pt, from the density at the nucleus by a straight line that is fitted to the measured shifts of 12 sites. It misses those by nearly a fifth of their range, so the shift isn't given as a value.", "The remaining notes are on the crystal's structure and ground state.", "The crystal's relaxation began in space group F-43m with 4 atoms in the primitive cell, and didn't keep that symmetry.", "Only some starts reach its moments, and DFT often gives such a metal moments that the real one lacks, so this one's may not be real."]}, "run_times": {"this_property": ["r²SCAN single point with electric field gradients (8 atoms, 2,592 k-points, spin-polarised): 1.7 min on 16 vCPUs (Intel Xeon).", "r²SCAN single point with electric field gradients on a coarser k-mesh as a check (8 atoms, 1,280 k-points, spin-polarised): 3.9 min on 4 vCPUs (Intel Xeon).", "r²SCAN single point (8 atoms, 640 k-points, spin-polarised): 75 s on 4 vCPUs (Intel Xeon).", "Together these used 48 vCPU-minutes."]}}